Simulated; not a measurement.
{"formula": "BaNi3Au2", "space_group": "P6/mmm", "property": "magnetic moments under pressure", "method": {"name": "r²SCAN, from cells of slightly less and more volume with the shape and atoms relaxed, at 0 K", "program": "dft", "known_error": "In our tests of r²SCAN on three strongly magnetic metals, the net moment's fall with pressure was within 12% of the measured one in two of them, but three times too small in YFe₂, and in 29 crystals whose d ln m/d ln V was 1 or more, another meta-GGA found no magnetic order in half, and typically differed by a factor of two in the rest."}, "notes": ["The values leave out spin–orbit coupling.", "The remaining notes are on the crystal's structure and ground state.", "r²SCAN can give a metal moments that are too large, or that the real one lacks, and can choose the wrong order."], "caution": "The crystal's structure or ground state is in some doubt; see the notes after the results.", "structure": {"cell": {"a": 5.49, "c": 4.133}, "sites": [["Ba", "1a", 0, 0, 0], ["Ni", "3g", 0.5, 0, 0.5], ["Au", "2c", "1/3", "2/3", 0]], "relaxed_in": "r²SCAN", "starting_structure": "a guess, made by putting other elements into a known structure and scaling its cell"}, "values": {"log_moment_slope_with_log_volume": 2.23, "hydrostatic_bulk_modulus_GPa": 102}, "ground_state": {"method": "r²SCAN", "program": "dft", "energy_above_hull_meV_per_atom": 288, "magnetic_order": "ferromagnetic", "kind_of_order_is_decided_in_this_method": false}, "notes_on_the_results": {"notes": ["With 2% less and more volume (steps of 0.02 in ln V), and the shape and atoms relaxed, in the same magnetic order, the pressure changes by +2.16 and −1.92 GPa, which is a bulk modulus of 102 GPa. Each 1% of volume changes a by 0.37% and c by 0.25%.", "The integral of the spin density's size, which is 0.33 μB per atom, changes by −4.15% when squeezed and by +4.78% when stretched, so d ln m/d ln V is 2.23. The net moment changes by −0.057 and +0.068 μB per formula unit.", "The remaining notes are on the crystal's structure and ground state.", "The magnetic order is undecided, since the lowest states are too close to rank with confidence."]}, "run_times": {"this_property": ["r²SCAN relaxation in a fixed cell, 5 runs (6 atoms, 972 k-points, spin-polarised, 1 step): 9 to 24 s each on 16 vCPUs (Intel Xeon), summing to 78 s."]}}